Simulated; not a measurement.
{"formula": "Sc5Se4", "space_group": "I4/m", "property": "Bader charges", "method": {"name": "r²SCAN, with Bader's analysis of the density", "program": "our DFT code", "known_error": "In our tests on over 100 crystals, our DFT code's and VASP's mean charges of an element differed by 0.01 e in the median, and by about 0.3 e at most, in perchlorates, where our DFT code's match a calculation with all the electrons."}, "notes": ["Sites are numbered by element in the order of the structure's list, and are given only where an element's atoms differ by 0.05 e or more.", "A Bader charge is not an oxidation state: in a salt it's usually smaller, and in an alloy it also counts how the atoms share the space.", "Our own script averages the atoms' charges, and gives any maximum of the density on a bond between two like atoms of a non-metal or metalloid to those atoms.", "Electrons between the atoms, as in an electride, count as an atom's unless the density has a maximum there."], "caution": "The crystal's structure or ground state is in some doubt; see the notes after the results.", "structure": {"cell": {"a": 10.538, "c": 3.765}, "sites": [["Sc", "2a", 0, 0, 0], ["Sc", "8h", 0.2894, 0.3875, 0], ["Se", "8h", 0.0769, 0.2489, 0]], "relaxed_in": "r²SCAN", "starting_structure": "a calculated one from the Alexandria database"}, "values": {"mean_charges_e": {"Sc": 1.29, "Se": -1.61}, "charges_of_unlike_sites_e": {"Sc1": 1.06, "Sc2": 1.35}, "mean_basin_volumes_Å3": {"Sc": 13.5, "Se": 34.7}}, "ground_state": {"method": "r²SCAN", "program": "our DFT code", "energy_above_hull_meV_per_atom": 121, "magnetic_order": "antiferromagnetic", "kind_of_order_is_decided_in_this_method": false}, "notes_on_the_results": {"notes": ["The remaining notes are on the crystal's structure and ground state.", "The magnetic order is undecided, since the lowest states are too close to rank with confidence. Only some starts reach its moments, and DFT often gives such a metal moments that the real one lacks, so this one's may not be real."]}, "run_times": {"this_property": ["Our DFT code, r²SCAN single point with Bader charges (18 atoms, 324 k-points, spin-polarised): 99 s on 16 vCPUs (AMD EPYC)."]}}